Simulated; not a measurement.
{"formula": "Cu2HgSiSe2S2", "space_group": "C2", "property": "lattice thermal conductivity", "of": {"temperature_K": 300}, "method": {"name": "the phonons' Boltzmann equation with three-phonon, four-phonon and isotope scattering, and wave-like tunnelling between branches, on forces from r²SCAN", "program": "The DFT code, phono3py 4.13 and FourPhonon 1.3, with our own scripts for the force constants", "known_error": "In our test of r²SCAN near 300 K on 7 crystals with such strongly damped phonons, it was typically a factor of 1.4 from the measured value, and mostly too low."}, "notes": ["Se and S are ordered here on sites with like surroundings, over which a real sample may mix them at random. The conductivity is the ordered model's. Scattering by disorder is left out, so the disordered alloy's may be several times lower, above all where it mixes unlike masses.", "The conductivity is a mean over directions, for the perfect lattice as it is at 0 K, whether or not that survives to this temperature.", "The force constants were fitted to the forces in 178 randomly displaced supercells, with Born charges found by perturbation theory with r²SCAN.", "The strongest bonds set the cubic forces' share, which says little of a loosely held atom.", "The carriers' medians are weighted by the heat that each mode carries, and that of the free path needn't be the product of the other two. These medians follow whichever modes still carry the heat, so more scattering can raise them.", "Branches are counted from the lowest at each wavevector.", "The phonons' mesh has 1,210 wavevectors, and a listed mode's share of the heat is that of all its equivalent wavevectors together. The modes nearest Γ also stand for the longer waves that the mesh misses, so their shares, and those of the lowest frequencies, depend on the mesh. The four-phonon rates are sampled at random, so the lifetime and share of a mode that is scattered mostly that way can be far off.", "Tunnelling between branches is in the conductivity, and is left out of the shares of the heat and of the medians.", "The grains' walls are taken to scatter every phonon. The values by axis within one grain have the bulk crystal's tunnelling.", "Wavevectors q are in the reciprocal axes of the conventional cell.", "The values leave out spin–orbit coupling.", "The remaining notes are on the crystal's structure and ground state.", "r²SCAN puts Cu's and Ag's filled d levels too high, so such a compound's gap is typically 0.6 to 1.1 eV too narrow, and can close."], "caution": "Some of these results are doubtful; see the notes after them.", "structure": {"cell": {"a": 11.9, "b": 5.605, "c": 5.613, "beta": 117.3}, "sites": [["Cu", "4c", 0.2502, 0, 0.2799], ["Hg", "2a", 0, 0.506, 0], ["Si", "2b", 0, 0.0208, 0.5], ["Se", "4c", 0.1362, 0.79, 0.8533], ["S", "4c", 0.1277, 0.2273, 0.4072]], "relaxed_in": "r²SCAN", "starting_structure": "a calculated one from the Open Quantum Materials Database"}, "values": {"conductivity_W_per_m_K": 1.3, "conductivity_by_axis_W_per_m_K": {"a": 1.2, "b": 1.4, "c": 1.6}, "principal_conductivities_W_per_m_K": [1.1, 1.4, 1.6], "isotopically_pure_conductivity_W_per_m_K": 1.4, "conductivity_in_100_nm_grains_W_per_m_K": 0.84, "conductivity_by_axis_within_one_100_nm_grain_W_per_m_K": {"a": 0.73, "b": 0.88, "c": 0.94}, "frequency_below_which_heat_is_carried_in_100_nm_grains_cm-1": {"50%": 33, "90%": 88}, "percent_of_heat_by_the_lowest_three_branches_in_100_nm_grains": 62, "lattice_thermal_diffusivity_mm2_per_s": 0.74, "isochoric_heat_capacity_MJ_per_m3_K": 1.82, "heat_carriers": {"median_free_path_nm": 56, "median_speed_km_per_s": 2.0, "median_lifetime_ps": 30, "percent_of_heat_capacity_that_carries_half_the_heat": 0.21}, "frequency_below_which_heat_is_carried_cm-1": {"50%": 24, "90%": 70}, "percent_of_heat_by_frequency_cm-1": {"0 to 20": 34, "20 to 30": 31, "30 to 40": 9, "40 to 50": 4, "50 to 60": 8, "60 to 70": 4, "70 to 80": 2, "80 to 90": 3, "90 to 100": 1, "over 100": 4}, "percent_of_heat_by_branch": {"1": 28, "2": 30, "3": 18, "4": 6, "5": 7, "6": 3, "7 to 24": 9}, "modes_that_carry_the_most_heat": [{"branch": 2, "at": "q = (0, 1/11, 0)", "equivalent_wavevectors": 2, "frequency_cm-1": 14, "speed_km_per_s": 2.4, "lifetime_ps": 160, "percent_of_heat": 5.2}, {"branch": 1, "at": "q = (1/5, 0, −1/11)", "equivalent_wavevectors": 2, "frequency_cm-1": 11, "speed_km_per_s": 2.1, "lifetime_ps": 160, "percent_of_heat": 4.4}, {"branch": 3, "at": "q = (1/5, 0, 0)", "equivalent_wavevectors": 2, "frequency_cm-1": 24, "speed_km_per_s": 3.3, "lifetime_ps": 58, "percent_of_heat": 4.0}, {"branch": 2, "at": "q = (0, 1/11, 1/11)", "equivalent_wavevectors": 4, "frequency_cm-1": 18, "speed_km_per_s": 2.4, "lifetime_ps": 62, "percent_of_heat": 3.8}, {"branch": 3, "at": "q = (0, 0, 1/11)", "equivalent_wavevectors": 2, "frequency_cm-1": 25, "speed_km_per_s": 3.8, "lifetime_ps": 41, "percent_of_heat": 3.6}, {"branch": 1, "at": "q = (0, 0, 1/11)", "equivalent_wavevectors": 2, "frequency_cm-1": 12, "speed_km_per_s": 2.2, "lifetime_ps": 120, "percent_of_heat": 3.4}, {"branch": 2, "at": "q = (1/5, 1/11, −1/11)", "equivalent_wavevectors": 4, "frequency_cm-1": 17, "speed_km_per_s": 2.2, "lifetime_ps": 65, "percent_of_heat": 3.4}, {"branch": 3, "at": "q = (0, 1/11, 0)", "equivalent_wavevectors": 2, "frequency_cm-1": 22, "speed_km_per_s": 4.0, "lifetime_ps": 37, "percent_of_heat": 3.3}], "heat_capacity_weighted_anharmonic_linewidth_percent_of_frequency": 4.2, "cubic_forces_at_classical_thermal_displacements_percent_of_harmonic": 22, "four_phonon_percent_of_heat_carrying_phonons_scattering": 26, "tunnelling_percent_of_conductivity": 7}, "ground_state": {"method": "r²SCAN", "program": "dft", "energy_above_hull_meV_per_atom": 21, "magnetic_order": "none"}, "notes_on_the_results": {"notes": ["The direction of the lowest principal value lies 3° from the normal to b and c.", "The conductivity would be 39% higher without four-phonon scattering, and unchanged in the relaxation-time approximation.", "Our own correction for the longest sound waves, which phono3py's mesh samples poorly, gives 19% of the conductivity.", "Tunnelling isn't calculated again for the mean values without four-phonon scattering, with one isotope of each element and in grains, but is held at 0.10 W/(m K).", "By the fitted force constants, the lowest optical mode at Γ is 39 cm⁻¹, with 50% of its kinetic energy on Hg, 28% on Cu and 17% on Se; and the lowest mode of the waves that double the cell, at q = (1, 0, 1/2), is 33 cm⁻¹, with 86% of its kinetic energy on Hg. Under 40 cm⁻¹ the fit can be off by tens of cm⁻¹, and can hide a weak instability.", "At 300 K its phonons are strongly damped. Heat then also shifts their frequencies, which is left out, and can change the value by a third or more.", "A separate calculation of its harmonic spectrum, by frozen waves, found no imaginary mode at its own wavevectors."]}, "run_times": {"this_property": ["Drawing of randomly displaced supercells: 2 s on 4 vCPUs (AMD EPYC).", "r²SCAN single point, 182 runs: from 15 s (24 atoms, 32 k-points) to 1.7 min (40 atoms, 72 k-points) on 16 vCPUs, summing to 87 min.", "r²SCAN DFPT permittivity and Born charges with their ground state (8 atoms, 240 k-points, further k-points of its own for the field's response): 98 s on 16 vCPUs (AMD EPYC).", "phono3py and FourPhonon, phonon Boltzmann transport with three-phonon scattering and randomly sampled four-phonon processes, after a fit of force constants to given forces (8 atoms, 1,210 three-phonon q-points): 5.9 min on 16 vCPUs (AMD EPYC).", "Together these used 25 vCPU-hours."]}}